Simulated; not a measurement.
{"material": "NbAu₂ on 6H-SiC(0001)", "family": "contacts to silicon carbide", "design": {"semiconductor": "6H-SiC", "face": "(0001)", "contact": "NbAu2"}, "name": "NbAu₂ on 6H-SiC(0001)", "semiconductor": "6H-SiC", "semiconductor_face": "(0001)", "contact": "NbAu2", "contact_structure": "relaxed from COD 1510446", "contact_space_group": "P6/mmm", "spin": "none, so any magnetic order is left out", "terminating_element": null, "segregated_element": null, "method": "Periodic cells of alternating semiconductor and contact, each with two interfaces and its own orientation of the contact, which takes the strain. The learned potential PET-MAD chose each cell's endings and arrangement. Our DFT code then relaxed all but the semiconductor's middle in r²SCAN (PAW, 480 eV). A barrier joins r²SCAN's Fermi level to the bulk's HSE06 band edges through the electrostatic potential in that middle, with spin–orbit coupling in the valence edge. It is the named face's, and the interface energy is the mean of that face's and the opposite one's. The interface energy is against the bulk semiconductor and the strained contact, whose strain energy is the learned potential's, at the chemical potentials given, which are in the middle of any range that is left free, and against the pure element for any added atoms. That with no reservoir has each cell at the potentials that favour it least, of those that the two crystals allow. A relaxation has settled once its forces are under 0.12 eV/Å and the next step promises under 0.03 eV, or once they are under 0.35 eV/Å and two steps have gained under 0.03 eV.", "check_against_measurements": {"summary": "This method failed its comparison with measurements on such contacts. Against 8 published barriers of cleanly laid or reacted contacts on bare 6H-SiC, it was 0.39 eV off (root mean square), and 0.18 eV too high on average. Seven more, on oxygen-covered 3C-SiC, were 0.71 eV too low. Over all 15, the difference between two contacts was 0.51 eV off, which is worse than the 0.41 eV of predicting none, and had the right sign in only 12 of 23 pairs that differ by 0.2 eV or more. Most compounds, and interface energies, are unchecked. The calculated gaps are 0.11 to 0.14 eV under the measured ones in Hara's thesis (Kyoto University). So these values are this method's, and aren't known to be a real contact's.", "properties": {}}, "notes": ["on this polar face the barrier is rough, as the potential's slope in the semiconductor's middle is followed in a straight line to the face", "every interface is clean and at 0 K; the search lets the outer 3 to 4 Å of each crystal mix, which for a reactive metal can take up most or all of the contact, as that may be only 11 Å thick", "the search is short and can miss the lowest arrangement, and the barriers have no image lowering or band bending", "the k-mesh is shifted to leave out the zone's centre, so states at a band's very edge aren't sampled; a negative barrier means that the Fermi level lies in the band, and its size is rough", "VASP supplied the band edges' small steps from the k-mesh to the true extrema, and the spin–orbit shift", "the search could add or remove outer atoms, so the element that meets the contact needn't be the one that usually ends this face"], "electron_barrier_eV": 1.22, "hole_barrier_eV": 1.69, "hse06_band_gap_eV": 2.91, "interface_energy_J_per_m2": 1.64, "interface_energy_with_no_reservoir_J_per_m2": 2.01, "values_are": "means over the cells", "cells_without_a_result": 0, "barrier_standard_error_eV": 0.16, "barrier_standard_error_is": "from the 0.27 eV by which such a contact's cells usually scatter", "chemical_potentials_against_the_elements_eV": {"Si": -0.36, "C": -0.36, "Nb": -0.25, "Au": -0.13}, "cells": [{"contact_face": "(0001)", "contact_strains_percent": [0.8, 0.8], "area_angstrom2": 57.4, "formula": "C56Au30Nb15Si62", "electron_barrier_eV": 1.29, "hole_barrier_eV": 1.62, "interface_energy_J_per_m2": 1.83, "rough_electron_barrier_at_the_opposite_face_eV": 1.76, "k_mesh": [4, 4, 1], "largest_force_eV_per_angstrom": 0.074, "relaxation_settled": true, "thickest_mixed_layer_angstrom": 0.0, "contact_atoms": 45, "contact_atoms_over_3.6_angstrom_from_the_semiconductors": 30, "structure_from_the_learned_potential": {"lattice_angstrom": [[-1.538, 7.993, 0.0], [-6.153, -5.329, 0.0], [0.0, -3.528, 36.088]], "species": ["Nb", "Nb", "Nb", "Au", "Au", "Au", "Au", "Au", "Au", "Nb", "Nb", "Nb", "Si", "Si", "Si", "Si", "Si", "Si", "C", "C", "C", "C", "C", "C", "C", "Si", "Si", "Si", "Si", "Si", "Si", "Si", "C", "C", "C", "C", "C", "C", "C", "Si", "Si", "Si", "Si", "Si", "Si", "Si", "C", "C", "C", "C", "C", "C", "C", "Si", "Si", "Si", "Si", "Si", "Si", "Si", "C", "C", "C", "C", "C", "C", "C", "Si", "Si", "Si", "Si", "Si", "Si", "Si", "C", "C", "C", "C", "C", "C", "C", "Si", "Si", "Si", "Si", "Si", "Si", "Si", "C", "C", "C", "C", "C", "C", "C", "Si", "Si", "Si", "Si", "Si", "Si", "Si", "C", "C", "C", "C", "C", "C", "C", "Si", "Si", "Si", "Si", "Si", "Si", "Si", "C", "C", "C", "C", "C", "C", "C", "Si", "Si", "Si", "Si", "Si", "Si", "Si", "Au", "Au", "Au", "Au", "Au", "Au", "Nb", "Nb", "Nb", "Au", "Au", "Au", "Au", "Au", "Au", "Nb", "Nb", "Nb", "Au", "Au", "Au", "Au", "Au", "Au", "Nb", "Nb", "Nb", "Au", "Au", "Au", "Au", "Au", "Au"], "cartesian_positions_angstrom": [[-1.549, 0.878, -13.911], [-6.164, -0.01, -13.921], [-4.623, 4.434, -13.689], [-2.046, 3.593, -12.339], [-3.647, -0.918, -12.336], [-6.634, 2.617, -12.327], [-4.062, 1.791, -12.328], [-2.618, 6.235, -12.321], [-5.65, -2.732, -12.308], [-1.553, 0.878, -11.293], [-6.159, -0.011, -11.295], [-4.618, 4.444, -10.364], [-5.846, 2.087, -9.721], [-5.73, -3.694, -9.72], [-4.489, -1.304, -9.718], [-1.972, 4.545, -9.717], [-1.863, -1.195, -9.71], [-3.184, 2.208, -9.716], [-4.617, 4.442, -7.895], [-6.129, -3.557, -7.859], [-6.135, 1.792, -7.859], [-3.088, 1.8, -7.854], [-1.555, -0.91, -7.851], [-4.611, -0.913, -7.858], [-1.565, 4.448, -7.857], [-6.155, -0.001, -7.294], [-1.544, 7.979, -7.264], [-3.086, 0.01, -7.262], [-1.526, 2.666, -7.264], [-4.583, -2.689, -7.225], [-3.116, 5.31, -7.221], [-4.613, 2.706, -7.224], [-4.612, -2.667, -5.329], [-6.155, -0.0, -5.372], [-3.08, 0.006, -5.355], [-4.617, 2.668, -5.328], [-0.005, -0.005, -5.356], [-1.533, 2.663, -5.356], [-3.081, 5.326, -5.327], [-6.152, -3.556, -4.725], [-1.536, 4.441, -4.729], [-4.618, -0.886, -4.729], [-6.155, 1.773, -4.729], [-1.542, -0.888, -4.725], [-3.075, 1.779, -4.725], [-4.616, 4.44, -4.71], [-6.153, -3.553, -2.831], [-1.538, 4.441, -2.831], [-4.615, -0.888, -2.831], [-6.153, 1.776, -2.831], [-1.538, -0.888, -2.831], [-3.077, 1.776, -2.831], [-4.615, 4.441, -2.831], [-1.538, 0.888, -2.204], [-3.077, 3.553, -2.204], [-6.153, -1.776, -2.204], [-1.538, 6.217, -2.204], [-3.077, -1.776, -2.204], [-4.615, 0.888, -2.204], [-6.153, 3.553, -2.204], [-1.538, 0.888, -0.317], [-3.077, 3.553, -0.317], [-6.153, -1.776, -0.317], [-1.538, 6.217, -0.317], [-3.077, -1.776, -0.317], [-4.615, 0.888, -0.317], [-6.153, 3.553, -0.317], [-4.615, -2.664, 0.314], [-6.153, 0.0, 0.314], [-3.077, 0.0, 0.314], [-4.615, 2.664, 0.314], [0.0, 0.0, 0.314], [-1.538, 2.664, 0.314], [-3.077, 5.329, 0.314], [-4.615, -2.664, 2.206], [-6.153, 0.0, 2.206], [-3.077, 0.0, 2.206], [-4.615, 2.664, 2.206], [0.0, 0.0, 2.206], [-1.538, 2.664, 2.206], [-3.077, 5.329, 2.206], [-1.538, 0.888, 2.831], [-3.077, 3.553, 2.831], [-6.153, -1.776, 2.831], [-1.538, 6.217, 2.831], [-3.077, -1.776, 2.831], [-4.615, 0.888, 2.831], [-6.153, 3.553, 2.831], [-1.539, 0.886, 4.723], [-3.076, 3.554, 4.724], [-6.156, -1.773, 4.722], [-1.539, 6.219, 4.724], [-3.077, -1.776, 4.724], [-4.615, 0.889, 4.721], [-6.15, 3.555, 4.722], [-6.154, -3.552, 5.339], [-1.541, 4.444, 5.351], [-4.616, -0.888, 5.343], [-6.154, 1.778, 5.343], [-1.539, -0.891, 5.351], [-3.076, 1.776, 5.343], [-4.612, 4.443, 5.351], [-6.153, -3.552, 7.224], [-6.155, 1.778, 7.235], [-4.614, -0.889, 7.235], [-3.074, 1.778, 7.235], [-4.609, 4.443, 7.253], [-1.542, 4.444, 7.253], [-1.539, -0.892, 7.253], [-4.622, -2.669, 7.857], [-1.53, 2.661, 7.858], [-7.692, 2.674, 7.858], [-6.148, 0.002, 7.856], [-4.616, 2.66, 7.856], [-3.08, 0.005, 7.857], [-3.076, 5.33, 7.895], [-4.624, -2.673, 9.75], [-0.005, 0.015, 9.752], [-1.525, 2.663, 9.753], [-6.136, -0.001, 9.756], [-4.628, 2.651, 9.757], [-3.085, 0.019, 9.757], [-3.078, 5.33, 9.848], [-6.153, -3.55, 10.477], [-4.6, -0.903, 10.38], [-6.176, 1.772, 10.381], [-3.072, 1.8, 10.381], [-1.506, 4.43, 10.404], [-1.545, -0.85, 10.403], [-4.643, 4.42, 10.404], [-6.804, 1.787, 12.711], [-4.307, -1.452, 12.711], [-2.752, 2.333, 12.712], [-5.022, 3.905, 12.716], [-1.809, -0.272, 12.717], [-0.876, 4.362, 12.719], [-6.157, -3.552, 13.912], [-3.081, 5.329, 14.123], [-4.619, 0.888, 14.155], [-4.102, -1.791, 15.399], [-2.557, 2.677, 15.4], [-7.199, 1.782, 15.4], [-5.139, 3.539, 15.404], [-6.655, -0.886, 15.407], [-2.064, 0.013, 15.406], [-6.158, -3.548, 16.683], [-3.081, 5.334, 16.767], [-4.619, 0.894, 16.81], [-7.191, 1.784, 18.165], [-2.567, 2.676, 18.163], [-4.107, -1.775, 18.161], [-5.137, 3.55, 18.164], [-6.664, -0.88, 18.168], [-2.063, 0.012, 18.164], [-6.161, -3.542, 19.506], [-3.084, 5.339, 19.56], [-4.624, 0.901, 19.682], [-7.181, 1.789, 20.944], [-2.575, 2.672, 20.939], [-4.114, -1.76, 20.935], [-5.136, 3.561, 20.933], [-6.672, -0.874, 20.94], [-2.062, 0.012, 20.933]]}, "structure_relaxed_in_r2scan": {"lattice_angstrom": [[-1.538, 7.993, 0.0], [-6.153, -5.329, 0.0], [-0.002, -3.546, 36.168]], "species": ["Nb", "Nb", "Nb", "Au", "Au", "Au", "Au", "Au", "Au", "Nb", "Nb", "Nb", "Si", "Si", "Si", "Si", "Si", "Si", "C", "C", "C", "C", "C", "C", "C", "Si", "Si", "Si", "Si", "Si", "Si", "Si", "C", "C", "C", "C", "C", "C", "C", "Si", "Si", "Si", "Si", "Si", "Si", "Si", "C", "C", "C", "C", "C", "C", "C", "Si", "Si", "Si", "Si", "Si", "Si", "Si", "C", "C", "C", "C", "C", "C", "C", "Si", "Si", "Si", "Si", "Si", "Si", "Si", "C", "C", "C", "C", "C", "C", "C", "Si", "Si", "Si", "Si", "Si", "Si", "Si", "C", "C", "C", "C", "C", "C", "C", "Si", "Si", "Si", "Si", "Si", "Si", "Si", "C", "C", "C", "C", "C", "C", "C", "Si", "Si", "Si", "Si", "Si", "Si", "Si", "C", "C", "C", "C", "C", "C", "C", "Si", "Si", "Si", "Si", "Si", "Si", "Si", "Au", "Au", "Au", "Au", "Au", "Au", "Nb", "Nb", "Nb", "Au", "Au", "Au", "Au", "Au", "Au", "Nb", "Nb", "Nb", "Au", "Au", "Au", "Au", "Au", "Au", "Nb", "Nb", "Nb", "Au", "Au", "Au", "Au", "Au", "Au"], "cartesian_positions_angstrom": [[-1.542, 0.89, -13.944], [-6.158, -0.022, -13.95], [-4.621, 4.432, -13.789], [-2.04, 3.609, -12.332], [-3.654, -0.906, -12.32], [-6.632, 2.62, -12.362], [-4.049, 1.804, -12.309], [-2.621, 6.249, -12.341], [-5.649, -2.73, -12.322], [-1.536, 0.87, -11.34], [-6.164, 0.02, -11.352], [-4.613, 4.445, -10.3], [-5.892, 2.086, -9.711], [-5.768, -3.674, -9.706], [-4.528, -1.294, -9.726], [-1.922, 4.544, -9.715], [-1.813, -1.194, -9.702], [-3.156, 2.192, -9.714], [-4.613, 4.442, -7.905], [-6.126, -3.549, -7.848], [-6.137, 1.797, -7.855], [-3.093, 1.795, -7.857], [-1.541, -0.915, -7.848], [-4.603, -0.91, -7.866], [-1.56, 4.443, -7.857], [-6.151, 0.0, -7.29], [-1.54, 7.985, -7.248], [-3.078, 0.007, -7.259], [-1.527, 2.664, -7.255], [-4.578, -2.685, -7.217], [-3.109, 5.306, -7.214], [-4.612, 2.706, -7.218], [-4.609, -2.666, -5.327], [-6.153, -0.0, -5.37], [-3.077, 0.006, -5.355], [-4.616, 2.671, -5.328], [-0.003, -0.004, -5.349], [-1.532, 2.662, -5.354], [-3.08, 5.324, -5.326], [-6.151, -3.555, -4.721], [-1.534, 4.44, -4.726], [-4.616, -0.885, -4.726], [-6.153, 1.773, -4.726], [-1.541, -0.888, -4.722], [-3.074, 1.78, -4.723], [-4.615, 4.441, -4.706], [-6.153, -3.553, -2.831], [-1.538, 4.441, -2.831], [-4.615, -0.888, -2.831], [-6.153, 1.776, -2.831], [-1.538, -0.888, -2.831], [-3.077, 1.776, -2.831], [-4.615, 4.441, -2.831], [-1.538, 0.888, -2.204], [-3.077, 3.553, -2.204], [-6.153, -1.776, -2.204], [-1.538, 6.217, -2.204], [-3.077, -1.776, -2.204], [-4.615, 0.888, -2.204], [-6.153, 3.553, -2.204], [-1.538, 0.888, -0.317], [-3.077, 3.553, -0.317], [-6.153, -1.776, -0.317], [-1.538, 6.217, -0.317], [-3.077, -1.776, -0.317], [-4.615, 0.888, -0.317], [-6.153, 3.553, -0.317], [-4.615, -2.664, 0.314], [-6.153, 0.0, 0.314], [-3.077, 0.0, 0.314], [-4.615, 2.664, 0.314], [0.0, 0.0, 0.314], [-1.538, 2.664, 0.314], [-3.077, 5.329, 0.314], [-4.615, -2.664, 2.206], [-6.153, 0.0, 2.206], [-3.077, 0.0, 2.206], [-4.615, 2.664, 2.206], [0.0, 0.0, 2.206], [-1.538, 2.664, 2.206], [-3.077, 5.329, 2.206], [-1.538, 0.888, 2.831], [-3.077, 3.553, 2.831], [-6.153, -1.776, 2.831], [-1.538, 6.217, 2.831], [-3.077, -1.776, 2.831], [-4.615, 0.888, 2.831], [-6.153, 3.553, 2.831], [-1.539, 0.887, 4.721], [-3.076, 3.555, 4.721], [-6.155, -1.775, 4.721], [-1.54, 6.217, 4.722], [-3.075, -1.777, 4.723], [-4.615, 0.888, 4.72], [-6.151, 3.554, 4.721], [-6.153, -3.553, 5.343], [-1.54, 4.443, 5.354], [-4.615, -0.889, 5.347], [-6.154, 1.777, 5.347], [-1.538, -0.89, 5.355], [-3.076, 1.778, 5.346], [-4.613, 4.441, 5.354], [-6.153, -3.552, 7.227], [-6.154, 1.778, 7.236], [-4.614, -0.889, 7.236], [-3.076, 1.778, 7.234], [-4.611, 4.442, 7.251], [-1.541, 4.447, 7.251], [-1.539, -0.894, 7.252], [-4.619, -2.668, 7.866], [-1.534, 2.664, 7.864], [-7.692, 2.671, 7.866], [-6.148, 0.002, 7.869], [-4.616, 2.661, 7.871], [-3.079, 0.005, 7.868], [-3.078, 5.328, 7.907], [-4.616, -2.67, 9.762], [-0.007, 0.006, 9.763], [-1.538, 2.67, 9.757], [-6.144, 0.002, 9.768], [-4.62, 2.653, 9.77], [-3.086, 0.011, 9.765], [-3.081, 5.329, 9.841], [-6.158, -3.546, 10.421], [-4.61, -0.895, 10.398], [-6.165, 1.776, 10.402], [-3.072, 1.785, 10.404], [-1.521, 4.435, 10.423], [-1.548, -0.865, 10.421], [-4.636, 4.424, 10.429], [-6.748, 1.798, 12.728], [-4.366, -1.434, 12.721], [-2.755, 2.266, 12.735], [-5.005, 3.939, 12.752], [-1.773, -0.322, 12.747], [-0.94, 4.346, 12.742], [-6.167, -3.573, 14.246], [-3.1, 5.31, 14.243], [-4.609, 0.882, 14.295], [-4.112, -1.781, 15.453], [-2.577, 2.653, 15.456], [-7.181, 1.764, 15.45], [-5.14, 3.544, 15.471], [-6.678, -0.906, 15.452], [-2.053, -0.013, 15.47], [-6.161, -3.563, 16.893], [-3.084, 5.324, 16.928], [-4.62, 0.876, 16.95], [-7.186, 1.769, 18.238], [-2.57, 2.66, 18.234], [-4.109, -1.784, 18.243], [-5.134, 3.54, 18.246], [-6.668, -0.896, 18.229], [-2.058, -0.007, 18.246], [-6.162, -3.56, 19.612], [-3.082, 5.324, 19.629], [-4.617, 0.885, 19.747], [-7.178, 1.782, 21.021], [-2.563, 2.65, 21.013], [-4.123, -1.778, 21.032], [-5.121, 3.551, 21.028], [-6.682, -0.885, 21.001], [-2.061, -0.015, 21.02]]}}, {"contact_face": "(10-10)", "contact_strains_percent": [-1.0, -2.9], "area_angstrom2": 24.6, "formula": "C24Au14Nb7Si27", "electron_barrier_eV": 1.1, "hole_barrier_eV": 1.81, "interface_energy_J_per_m2": 1.61, "rough_electron_barrier_at_the_opposite_face_eV": 1.41, "k_mesh": [6, 6, 1], "largest_force_eV_per_angstrom": 0.118, "relaxation_settled": true, "thickest_mixed_layer_angstrom": 0.0, "contact_atoms": 21, "contact_atoms_over_3.6_angstrom_from_the_semiconductors": 14, "structure_from_the_learned_potential": {"lattice_angstrom": [[0.0, 5.329, 0.0], [-4.615, -2.664, 0.0], [-2.211, 1.235, 37.089]], "species": ["Au", "Au", "Au", "Au", "Nb", "Si", "Si", "C", "C", "C", "Si", "Si", "Si", "C", "C", "C", "Si", "Si", "Si", "C", "C", "C", "Si", "Si", "Si", "C", "C", "C", "Si", "Si", "Si", "C", "C", "C", "Si", "Si", "Si", "C", "C", "C", "Si", "Si", "Si", "C", "C", "C", "Si", "Si", "Si", "C", "C", "C", "Si", "Si", "Si", "Si", "Au", "Au", "Nb", "Nb", "Au", "Au", "Au", "Au", "Nb", "Nb", "Au", "Au", "Au", "Au", "Nb", "Nb"], "cartesian_positions_angstrom": [[-1.903, 2.37, -12.877], [-4.28, 1.19, -12.872], [-3.089, -0.886, -11.557], [-0.784, 0.451, -11.209], [-3.086, 1.784, -10.141], [-1.48, 4.038, -9.672], [-0.075, 2.186, -9.669], [-3.074, 1.775, -7.915], [-1.547, 4.429, -7.842], [-4.615, -0.881, -7.84], [-4.606, 2.657, -7.27], [-3.075, 0.015, -7.248], [-1.563, 2.646, -7.214], [-3.075, 0.003, -5.347], [0.002, -0.001, -5.36], [-1.543, 2.66, -5.331], [0.002, 1.774, -4.721], [-1.537, 4.442, -4.721], [-3.08, 1.775, -4.716], [0.0, 1.776, -2.831], [-1.538, 4.441, -2.831], [-3.077, 1.776, -2.831], [-1.538, 0.888, -2.204], [-3.077, -1.776, -2.204], [0.0, 3.553, -2.204], [-1.538, 0.888, -0.317], [-3.077, -1.776, -0.317], [0.0, 3.553, -0.317], [-3.077, 0.0, 0.314], [0.0, 0.0, 0.314], [-1.538, 2.664, 0.314], [-3.077, 0.0, 2.206], [0.0, 0.0, 2.206], [-1.538, 2.664, 2.206], [-1.538, 0.888, 2.831], [-3.077, -1.776, 2.831], [0.0, 3.553, 2.831], [-1.538, 0.889, 4.721], [-3.077, -1.776, 4.721], [0.002, 3.555, 4.721], [-0.001, 1.78, 5.345], [-1.539, 4.439, 5.345], [-3.074, 1.778, 5.35], [-0.002, 1.782, 7.234], [-1.541, 4.437, 7.235], [-3.072, 1.779, 7.245], [-0.006, 5.333, 7.852], [-3.076, -0.004, 7.864], [-1.532, 2.668, 7.883], [-0.012, 0.006, 9.727], [-3.076, -0.005, 9.758], [-1.525, 2.669, 9.811], [-3.095, 1.776, 10.352], [-4.594, -0.907, 10.428], [-1.533, -0.865, 10.432], [-3.404, 1.929, 12.653], [-4.33, -1.033, 12.887], [-1.441, 4.558, 12.889], [-1.864, 2.336, 14.792], [-4.152, 1.006, 14.9], [-1.835, -0.332, 15.844], [-4.159, -1.636, 15.878], [-2.987, 1.677, 17.408], [-0.693, 3.02, 17.438], [-0.687, 0.35, 18.752], [-2.997, -0.981, 18.749], [-2.992, 1.681, 20.111], [-0.686, 3.015, 20.141], [-4.142, -1.655, 21.491], [-1.844, -0.31, 21.495], [-1.84, 2.354, 22.866], [-4.152, 1.013, 22.866]]}, "structure_relaxed_in_r2scan": {"lattice_angstrom": [[0.0, 5.329, 0.0], [-4.615, -2.664, 0.0], [-2.206, 1.233, 37.024]], "species": ["Au", "Au", "Au", "Au", "Nb", "Si", "Si", "C", "C", "C", "Si", "Si", "Si", "C", "C", "C", "Si", "Si", "Si", "C", "C", "C", "Si", "Si", "Si", "C", "C", "C", "Si", "Si", "Si", "C", "C", "C", "Si", "Si", "Si", "C", "C", "C", "Si", "Si", "Si", "C", "C", "C", "Si", "Si", "Si", "C", "C", "C", "Si", "Si", "Si", "Si", "Au", "Au", "Nb", "Nb", "Au", "Au", "Au", "Au", "Nb", "Nb", "Au", "Au", "Au", "Au", "Nb", "Nb"], "cartesian_positions_angstrom": [[-1.945, 2.452, -12.866], [-4.227, 1.087, -12.86], [-3.082, -0.897, -11.321], [-0.779, 0.442, -11.399], [-3.081, 1.774, -10.146], [-1.315, 4.108, -9.664], [-0.228, 2.102, -9.664], [-3.082, 1.778, -7.932], [-1.55, 4.426, -7.834], [-4.631, -0.888, -7.834], [-4.615, 2.652, -7.259], [-3.087, 0.013, -7.262], [-1.569, 2.646, -7.21], [-3.078, 0.002, -5.354], [0.007, -0.007, -5.352], [-1.541, 2.661, -5.328], [0.002, 1.771, -4.724], [-1.54, 4.443, -4.724], [-3.076, 1.772, -4.715], [0.0, 1.776, -2.831], [-1.538, 4.441, -2.831], [-3.077, 1.776, -2.831], [-1.538, 0.888, -2.204], [-3.077, -1.776, -2.204], [0.0, 3.553, -2.204], [-1.538, 0.888, -0.317], [-3.077, -1.776, -0.317], [0.0, 3.553, -0.317], [-3.077, 0.0, 0.314], [0.0, 0.0, 0.314], [-1.538, 2.664, 0.314], [-3.077, 0.0, 2.206], [0.0, 0.0, 2.206], [-1.538, 2.664, 2.206], [-1.538, 0.888, 2.831], [-3.077, -1.776, 2.831], [0.0, 3.553, 2.831], [-1.538, 0.886, 4.721], [-3.082, -1.777, 4.72], [-0.0, 3.557, 4.72], [-0.003, 1.781, 5.345], [-1.544, 4.437, 5.346], [-3.073, 1.776, 5.35], [-0.006, 1.775, 7.233], [-1.547, 4.442, 7.235], [-3.07, 1.78, 7.244], [-0.008, 5.328, 7.856], [-3.085, -0.003, 7.866], [-1.53, 2.672, 7.884], [-0.018, -0.004, 9.735], [-3.088, -0.004, 9.764], [-1.527, 2.67, 9.811], [-3.095, 1.778, 10.344], [-4.604, -0.914, 10.426], [-1.548, -0.869, 10.439], [-3.329, 2.003, 12.631], [-4.392, -1.068, 12.863], [-1.52, 4.602, 12.884], [-1.837, 2.338, 14.768], [-4.128, 0.996, 14.822], [-1.816, -0.333, 15.816], [-4.136, -1.647, 15.851], [-2.976, 1.666, 17.376], [-0.68, 3.009, 17.387], [-0.672, 0.339, 18.711], [-2.984, -0.994, 18.707], [-2.98, 1.671, 20.076], [-0.674, 3.005, 20.08], [-4.136, -1.66, 21.452], [-1.829, -0.328, 21.457], [-1.832, 2.339, 22.823], [-4.134, 1.003, 22.823]]}}, {"contact_face": "(11-20)", "contact_strains_percent": [-2.9, -4.7], "area_angstrom2": 41.0, "formula": "C45Au22Nb13Si50", "electron_barrier_eV": 1.28, "hole_barrier_eV": 1.63, "interface_energy_J_per_m2": 1.49, "rough_electron_barrier_at_the_opposite_face_eV": 0.77, "k_mesh": [6, 4, 1], "largest_force_eV_per_angstrom": 0.107, "relaxation_settled": true, "thickest_mixed_layer_angstrom": 0.0, "contact_atoms": 35, "contact_atoms_over_3.6_angstrom_from_the_semiconductors": 24, "structure_from_the_learned_potential": {"lattice_angstrom": [[0.0, 5.329, 0.0], [-7.692, -2.664, 0.0], [-2.058, -0.972, 39.104]], "species": ["Nb", "Nb", "Au", "Au", "Au", "Au", "Au", "Nb", "Nb", "Nb", "Au", "Si", "Si", "Si", "Si", "Si", "C", "C", "C", "C", "C", "Si", "Si", "Si", "Si", "Si", "C", "C", "C", "C", "C", "Si", "Si", "Si", "Si", "Si", "C", "C", "C", "C", "C", "Si", "Si", "Si", "Si", "Si", "C", "C", "C", "C", "C", "Si", "Si", "Si", "Si", "Si", "C", "C", "C", "C", "C", "Si", "Si", "Si", "Si", "Si", "C", "C", "C", "C", "C", "Si", "Si", "Si", "Si", "Si", "C", "C", "C", "C", "C", "Si", "Si", "Si", "Si", "Si", "C", "C", "C", "C", "C", "Si", "Si", "Si", "Si", "Si", "C", "C", "C", "C", "C", "Si", "Si", "Si", "Si", "Si", "Nb", "Au", "Au", "Au", "Au", "Nb", "Au", "Au", "Nb", "Nb", "Au", "Au", "Nb", "Nb", "Au", "Au", "Au", "Au", "Nb", "Nb", "Au", "Au", "Au", "Au"], "cartesian_positions_angstrom": [[-2.545, 1.077, -16.845], [-2.591, 3.769, -16.813], [-0.066, 2.625, -16.646], [-0.043, -0.061, -16.581], [-5.044, 2.436, -16.476], [-5.062, -0.224, -16.396], [-3.007, 2.017, -14.382], [-6.444, 1.445, -14.186], [-1.555, 4.659, -14.16], [-7.58, -1.126, -14.16], [-4.496, -0.689, -13.664], [-6.068, -2.033, -12.298], [-4.571, 1.312, -12.273], [-0.294, 3.328, -12.264], [-1.572, 1.132, -12.238], [-2.842, 3.434, -12.202], [-4.601, 0.913, -10.418], [-6.151, -1.791, -10.415], [-0.019, 3.533, -10.393], [-1.543, 0.886, -10.362], [-3.068, 3.559, -10.35], [-4.615, -0.877, -9.797], [-6.162, 1.765, -9.776], [-7.688, -0.9, -9.756], [-1.534, 4.443, -9.734], [-3.075, 1.781, -9.72], [-4.619, -0.882, -7.9], [-6.157, 1.773, -7.889], [-7.687, -0.894, -7.875], [-1.537, 4.441, -7.86], [-3.079, 1.776, -7.856], [-4.621, 2.669, -7.242], [-6.152, -0.0, -7.24], [-3.081, -0.003, -7.231], [-7.689, 2.662, -7.231], [-1.534, 2.662, -7.228], [-6.153, 0.001, -5.349], [-3.08, -0.002, -5.344], [-4.619, 2.667, -5.35], [0.001, -0.0, -5.344], [-1.538, 2.663, -5.342], [0.001, 1.776, -4.716], [-4.617, -0.888, -4.716], [-6.153, 1.776, -4.716], [-1.538, 4.441, -4.715], [-3.079, 1.776, -4.718], [0.0, 1.776, -2.831], [-4.615, -0.888, -2.831], [-6.153, 1.776, -2.831], [-1.538, 4.441, -2.831], [-3.077, 1.776, -2.831], [-1.538, 0.888, -2.204], [-6.153, -1.776, -2.204], [0.0, 3.553, -2.204], [-3.077, 3.553, -2.204], [-4.615, 0.888, -2.204], [-1.538, 0.888, -0.317], [-6.153, -1.776, -0.317], [0.0, 3.553, -0.317], [-3.077, 3.553, -0.317], [-4.615, 0.888, -0.317], [-6.153, 0.0, 0.314], [-3.077, 0.0, 0.314], [-4.615, 2.664, 0.314], [0.0, 0.0, 0.314], [-1.538, 2.664, 0.314], [-6.153, 0.0, 2.206], [-3.077, 0.0, 2.206], [-4.615, 2.664, 2.206], [0.0, 0.0, 2.206], [-1.538, 2.664, 2.206], [-1.538, 0.888, 2.831], [-6.153, -1.776, 2.831], [0.0, 3.553, 2.831], [-3.077, 3.553, 2.831], [-4.615, 0.888, 2.831], [-1.542, 0.892, 4.723], [-6.153, -1.776, 4.72], [0.004, 3.556, 4.723], [-3.077, 3.553, 4.72], [-4.615, 0.884, 4.728], [-0.001, 1.777, 5.341], [-4.615, -0.896, 5.35], [-6.147, 1.781, 5.351], [-1.538, 4.442, 5.341], [-3.083, 1.781, 5.351], [-1.538, 4.44, 7.226], [-7.692, -0.889, 7.226], [-4.616, -0.898, 7.246], [-3.088, 1.787, 7.254], [-6.143, 1.787, 7.254], [-3.079, 0.002, 7.847], [-6.152, 0.002, 7.848], [-1.534, 2.663, 7.854], [-7.696, 2.663, 7.856], [-4.616, 2.675, 7.922], [-3.08, -0.004, 9.718], [-6.154, -0.004, 9.719], [-1.524, 2.647, 9.752], [-0.018, 5.31, 9.754], [-4.617, 2.675, 9.916], [-1.57, 4.421, 10.366], [-7.663, -0.909, 10.365], [-3.039, 1.735, 10.42], [-6.192, 1.735, 10.422], [-4.616, -0.812, 10.447], [-4.62, 2.935, 12.719], [-2.058, 4.238, 12.743], [-7.177, -1.092, 12.743], [-2.189, 1.565, 12.754], [-7.05, 1.564, 12.757], [-4.619, 0.163, 13.035], [-3.291, 4.168, 15.189], [-5.945, -1.162, 15.19], [-0.765, 2.851, 15.243], [-0.775, 0.186, 15.246], [-3.298, 1.509, 15.268], [-5.937, 1.508, 15.271], [-4.616, 2.84, 17.624], [-4.617, 0.181, 17.632], [-7.121, -1.15, 17.635], [-7.164, 1.517, 17.665], [-2.051, 1.516, 17.651], [-2.094, 4.178, 17.622], [-0.798, 0.194, 20.092], [-0.784, 2.864, 20.054], [-3.329, 1.507, 20.003], [-3.316, 4.167, 20.028], [-5.981, 1.502, 20.076], [-5.99, -1.164, 20.101]]}, "structure_relaxed_in_r2scan": {"lattice_angstrom": [[0.0, 5.329, 0.0], [-7.692, -2.664, 0.0], [-2.117, -0.96, 39.069]], "species": ["Nb", "Nb", "Au", "Au", "Au", "Au", "Au", "Nb", "Nb", "Nb", "Au", "Si", "Si", "Si", "Si", "Si", "C", "C", "C", "C", "C", "Si", "Si", "Si", "Si", "Si", "C", "C", "C", "C", "C", "Si", "Si", "Si", "Si", "Si", "C", "C", "C", "C", "C", "Si", "Si", "Si", "Si", "Si", "C", "C", "C", "C", "C", "Si", "Si", "Si", "Si", "Si", "C", "C", "C", "C", "C", "Si", "Si", "Si", "Si", "Si", "C", "C", "C", "C", "C", "Si", "Si", "Si", "Si", "Si", "C", "C", "C", "C", "C", "Si", "Si", "Si", "Si", "Si", "C", "C", "C", "C", "C", "Si", "Si", "Si", "Si", "Si", "C", "C", "C", "C", "C", "Si", "Si", "Si", "Si", "Si", "Nb", "Au", "Au", "Au", "Au", "Nb", "Au", "Au", "Nb", "Nb", "Au", "Au", "Nb", "Nb", "Au", "Au", "Au", "Au", "Nb", "Nb", "Au", "Au", "Au", "Au"], "cartesian_positions_angstrom": [[-2.461, 1.063, -16.753], [-2.508, 3.779, -16.728], [0.041, 2.571, -16.647], [0.029, -0.12, -16.497], [-4.972, 2.422, -16.467], [-4.972, -0.24, -16.355], [-2.977, 2.104, -14.321], [-6.368, 1.465, -14.127], [-1.546, 4.701, -14.111], [-7.63, -1.074, -14.124], [-4.588, -0.837, -13.667], [-6.232, -2.035, -12.282], [-4.528, 1.192, -12.296], [-0.246, 3.371, -12.258], [-1.627, 1.077, -12.224], [-2.8, 3.576, -12.202], [-4.596, 0.907, -10.414], [-6.161, -1.798, -10.409], [-0.02, 3.537, -10.373], [-1.543, 0.894, -10.342], [-3.06, 3.561, -10.349], [-4.616, -0.883, -9.808], [-6.158, 1.76, -9.777], [-7.691, -0.893, -9.75], [-1.532, 4.447, -9.726], [-3.072, 1.782, -9.727], [-4.62, -0.886, -7.9], [-6.156, 1.77, -7.884], [-7.687, -0.893, -7.864], [-1.537, 4.443, -7.849], [-3.081, 1.78, -7.855], [-4.623, 2.669, -7.244], [-6.15, -0.002, -7.242], [-3.084, -0.001, -7.237], [-7.687, 2.663, -7.231], [-1.536, 2.662, -7.229], [-6.152, -0.001, -5.348], [-3.081, -0.002, -5.345], [-4.619, 2.667, -5.349], [0.001, -0.001, -5.342], [-1.538, 2.664, -5.34], [0.002, 1.776, -4.716], [-4.617, -0.889, -4.716], [-6.154, 1.775, -4.717], [-1.54, 4.441, -4.716], [-3.079, 1.776, -4.719], [0.0, 1.776, -2.831], [-4.615, -0.888, -2.831], [-6.153, 1.776, -2.831], [-1.538, 4.441, -2.831], [-3.077, 1.776, -2.831], [-1.538, 0.888, -2.204], [-6.153, -1.776, -2.204], [0.0, 3.553, -2.204], [-3.077, 3.553, -2.204], [-4.615, 0.888, -2.204], [-1.538, 0.888, -0.317], [-6.153, -1.776, -0.317], [0.0, 3.553, -0.317], [-3.077, 3.553, -0.317], [-4.615, 0.888, -0.317], [-6.153, 0.0, 0.314], [-3.077, 0.0, 0.314], [-4.615, 2.664, 0.314], [0.0, 0.0, 0.314], [-1.538, 2.664, 0.314], [-6.153, 0.0, 2.206], [-3.077, 0.0, 2.206], [-4.615, 2.664, 2.206], [0.0, 0.0, 2.206], [-1.538, 2.664, 2.206], [-1.538, 0.888, 2.831], [-6.153, -1.776, 2.831], [0.0, 3.553, 2.831], [-3.077, 3.553, 2.831], [-4.615, 0.888, 2.831], [-1.543, 0.891, 4.717], [-6.154, -1.774, 4.713], [0.005, 3.557, 4.717], [-3.078, 3.553, 4.712], [-4.615, 0.887, 4.721], [-0.002, 1.777, 5.341], [-4.615, -0.893, 5.347], [-6.148, 1.784, 5.352], [-1.538, 4.441, 5.341], [-3.082, 1.783, 5.352], [-1.54, 4.439, 7.219], [-7.692, -0.89, 7.219], [-4.617, -0.895, 7.233], [-3.085, 1.785, 7.245], [-6.146, 1.787, 7.245], [-3.08, 0.001, 7.849], [-6.153, 0.003, 7.85], [-1.533, 2.664, 7.858], [-7.7, 2.663, 7.859], [-4.615, 2.675, 7.912], [-3.075, -0.001, 9.712], [-6.156, -0.002, 9.714], [-1.52, 2.652, 9.75], [-0.021, 5.316, 9.75], [-4.616, 2.678, 9.887], [-1.57, 4.425, 10.38], [-7.663, -0.906, 10.381], [-3.037, 1.739, 10.423], [-6.196, 1.739, 10.425], [-4.616, -0.802, 10.458], [-4.61, 2.846, 12.809], [-2.041, 4.203, 12.758], [-7.167, -1.151, 12.756], [-2.174, 1.527, 12.738], [-7.033, 1.5, 12.744], [-4.6, 0.08, 12.988], [-3.278, 4.147, 15.206], [-5.941, -1.163, 15.214], [-0.758, 2.841, 15.229], [-0.76, 0.174, 15.226], [-3.285, 1.491, 15.258], [-5.926, 1.509, 15.263], [-4.61, 2.826, 17.645], [-4.608, 0.169, 17.656], [-7.124, -1.178, 17.654], [-7.152, 1.487, 17.66], [-2.05, 1.518, 17.645], [-2.081, 4.182, 17.632], [-0.76, 0.171, 20.087], [-0.751, 2.845, 20.085], [-3.298, 1.479, 20.01], [-3.282, 4.139, 20.055], [-5.944, 1.506, 20.069], [-5.952, -1.16, 20.102]]}}], "notes_on_the_results": {"notes": ["the search could add or remove atoms at the chemical potentials given, as if from a reservoir, and the interface energy includes what that gained; had the two crystals been their only source, with pure elements left over, the same cells would give 2.01 J/m², or less if those elements reacted in turn"]}, "run_times": ["structure search with the learned potential PET-MAD, 3 runs (72 to 163 atoms): 287 to 516 s each on 16 vCPUs (AMD EPYC).", "r²SCAN relaxation in our DFT code, 3 runs (72 to 163 atoms): 165 to 422 s each on 16 vCPUs (AMD EPYC, Intel Xeon).", "r²SCAN single point in our DFT code (163 atoms): 404 s on 16 vCPUs (AMD EPYC).", "r²SCAN single point in our DFT code, 2 runs (72 to 130 atoms): 86 to 172 s each on 16 vCPUs (AMD EPYC, Intel Xeon)."]}